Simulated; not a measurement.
{"formula": "CuH", "space_group": "P6_3mc", "property": "the elastic constants, and the bulk, shear and Young's moduli, in HSE06+D3", "method": {"name": "small strains in HSE06, starting from the crystal as relaxed in HSE06+D3", "program": "dft", "run_in": "HSE06+D3", "as_run": ["The DFT code strained the relaxed crystal in HSE06+D3. Its stresses are corrected for a coarse k-mesh by runs of r²SCAN+rVV10."], "in_general": "The crystal is relaxed in HSE06, with D3 dispersion if its ground state is in HSE06+D3 or has layers, chains or molecules, and strained slightly along each independent direction, in its magnetic order. Each cell's atoms are relaxed on a coarse k-mesh, and r²SCAN's change of stress on a fine one corrects for that, except in magnetic, correlated or nearly gapless insulators. The moduli are Hill's means at 0 K. The DFT code relaxes the crystal and each strained cell's atoms, and gives the stresses. Our own scripts combine them and fit the constants."}, "notes": ["The DFT code strained the relaxed crystal in HSE06+D3. Its stresses are corrected for a coarse k-mesh by runs of r²SCAN+rVV10."], "values": {"bulk_modulus_in_HSE06+D3_in_GPa": 123, "shear_modulus_in_HSE06+D3_in_GPa": 42, "Young's_modulus_in_HSE06+D3_in_GPa": 114}, "structure": {"cell": {"a": 2.805, "c": 4.464}, "sites": [["Cu", "2b", "1/3", "2/3", 0], ["H", "2b", "1/3", "2/3", 0.3828]], "relaxed_in": "HSE06+D3", "starting_structure": "a measured one from the Crystallography Open Database"}, "notes_on_the_results": {"notes": ["Elastic constants in GPa (atoms relaxed under strains of about 1%, x along a and y in the plane of a and b): C₁₁ = 178, C₁₂ = 97.8, C₁₃ = 93.3, C₃₃ = 181, C₄₄ = 43.9.", "A polycrystal, by Hill's mean: bulk modulus 123 GPa, shear modulus 42.3 GPa, Young's modulus 114 GPa, Poisson's ratio 0.35.", "Held at the hybrid's lattice and not its own, and with its atoms relaxed, r²SCAN+rVV10 gives a bulk modulus of 137 GPa and a shear modulus of 38.5 GPa."]}, "run_times": {"this_calculation": ["r²SCAN+rVV10 relaxation in a fixed cell for the elastic constants, 3 runs (4 atoms, 2,025 k-points, 3 steps): 5 s each on 4 vCPUs (AMD EPYC), summing to 15 s.", "r²SCAN+rVV10 relaxation in a fixed cell for the elastic constants, 2 runs (4 atoms, 2,025 k-points, 3 steps): 6 to 7 s each on 16 vCPUs (AMD EPYC).", "HSE06+D3 relaxation in a fixed cell for the elastic constants, 4 runs (4 atoms, 320 k-points): from 5 s (1 step) to 12 s (3 steps) on 16 vCPUs, summing to 36 s.", "r²SCAN+rVV10 single point for the elastic constants, 8 runs (4 atoms): from 3 s (320 k-points) to 8 s (2,025 k-points) on 4 vCPUs (AMD EPYC), summing to 41 s.", "Together these used 17 vCPU-minutes."]}}